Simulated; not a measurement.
{"formula": "BaAg2MgV2O8", "space_group": "P-3", "property": "Raman spectrum", "method": {"name": "harmonic modes at Γ, from force constants, Born charges and Raman tensors by perturbation theory in r²SCAN, with Placzek's formula for a powder's areas at 532 nm and 300 K, off resonance", "program": "The DFT code, with our own scripts for the modes, their symmetries and their areas", "known_error": "In our tests on 40 insulators, half of 110 measured Raman lines were met within 1.4%, and nine in ten within 7%; the line of largest area was the one that is measured strongest in 8 of 10 crystals (whose spectra we took from memory), and no efficiency was set against a measured one."}, "notes": ["Strongest means of largest area. Widths aren't calculated, and a narrow line may stand taller.", "Only a few kinds of bond are examined in naming a mode's motion, so it may also stretch others.", "The remaining notes are on the crystal's structure and ground state.", "r²SCAN puts Cu's and Ag's filled d levels too high, so such a compound's gap is typically 0.8 to 1.5 eV too narrow, and can close."], "caution": "Some of these results are doubtful; see the notes after them.", "values": {"lines_allowed_by_symmetry": 12, "strongest_line_cm-1": 854, "strongest_line_percent_of_area": 40, "strongest_line_efficiency_1e-9_per_cm_per_sr": 660, "total_efficiency_1e-9_per_cm_per_sr": 1700, "lines": [{"frequency_cm-1": 66, "symmetry": "Ag", "area_percent_of_strongest": 5, "kinetic_energy_and_motion": "Ag 96%"}, {"frequency_cm-1": 68, "symmetry": "Eg", "area_percent_of_strongest": 8, "kinetic_energy_and_motion": "Ag 71%, O 21%"}, {"frequency_cm-1": 136, "symmetry": "Eg", "area_percent_of_strongest": 6, "kinetic_energy_and_motion": "O 65%, Ag 24%"}, {"frequency_cm-1": 169, "symmetry": "Eg", "area_percent_of_strongest": 5, "kinetic_energy_and_motion": "O 69%, V 28%; shifts VO₄ groups"}, {"frequency_cm-1": 181, "symmetry": "Ag", "area_percent_of_strongest": 7, "kinetic_energy_and_motion": "O 51%, V 45%; shifts VO₄ groups"}, {"frequency_cm-1": 270, "symmetry": "Ag", "area_percent_of_strongest": 30, "kinetic_energy_and_motion": "O 90%; turns VO₄ groups"}, {"frequency_cm-1": 357, "symmetry": "Eg", "area_percent_of_strongest": 40, "kinetic_energy_and_motion": "O 91%; bends VO₄ groups"}, {"frequency_cm-1": 368, "symmetry": "Ag", "area_percent_of_strongest": "<1", "kinetic_energy_and_motion": "O 89%; bends VO₄ groups"}, {"frequency_cm-1": 397, "symmetry": "Eg", "area_percent_of_strongest": 8, "kinetic_energy_and_motion": "O 87%; bends VO₄ groups"}, {"frequency_cm-1": 762, "symmetry": "Eg", "area_percent_of_strongest": "<1", "kinetic_energy_and_motion": "O 66%, V 34%; stretches V–O antisymmetrically"}, {"frequency_cm-1": 854, "symmetry": "Ag", "area_percent_of_strongest": 100, "kinetic_energy_and_motion": "O 96%; stretches V–O"}, {"frequency_cm-1": 877, "symmetry": "Ag", "area_percent_of_strongest": 41, "kinetic_energy_and_motion": "O 72%, V 28%; stretches V–O antisymmetrically"}], "optical_modes_by_where_symmetry_allows_them": {"Raman": "6Ag + 6Eg", "infrared": "7Au + 7Eu"}, "mean_electronic_permittivity": 4.21}, "structure": {"cell": {"a": 5.509, "c": 7.215}, "sites": [["Ag", "2d", "1/3", "2/3", 0.3175], ["Ba", "1a", 0, 0, 0], ["Mg", "1b", 0, 0, 0.5], ["V", "2d", "1/3", "2/3", 0.7489], ["O", "2d", "1/3", "2/3", 0.9815], ["O", "6g", 0.0897, 0.3331, 0.6757]], "relaxed_in": "r²SCAN", "starting_structure": "a calculated one from the Materials Cloud three-dimensional crystals database, as copied in the data set Massive Atomic Diversity"}, "ground_state": {"method": "r²SCAN", "program": "dft", "energy_above_hull_meV_per_atom": 0, "magnetic_order": "none"}, "notes_on_the_results": {"notes": ["In the vibration at 854 cm⁻¹, with the largest move of an atom taken as 0.1 Å, the first-order changes of length include +0.02 to +0.10 Å for V–O (1.68 to 1.73 Å long, and changing most at 1.73), −0.09 Å for Mg–O (2.08 Å long), −0.04 to −0.01 Å for Ag–O (2.33 to 2.42 Å long, and changing most at 2.42) and −0.02 to 0.00 Å for Ba–O (2.86 to 3.18 Å long, and changing most at 2.86).", "For the three strongest lines, the sites with at least 15% of the kinetic energy are: O2 (93%) in the Ag line at 854 cm⁻¹; O1 (70%) and V (28%) in the Ag line at 877 cm⁻¹; O2 (61%) and O1 (31%) in the Eg line at 357 cm⁻¹. An element's sites are numbered in the structure's order.", "Its harmonic spectrum, by frozen waves, leaves it unsettled whether any mode is imaginary. The lowest came out at 8i cm⁻¹ at A."]}, "run_times": {"this_property": ["r²SCAN DFPT Γ-point phonons, permittivity and Born charges with their ground state (14 atoms, 4×4×4 k-mesh, further k-points of its own for the field's response): 22 s on 16 vCPUs (AMD EPYC).", "r²SCAN DFPT Γ-point phonons with their ground state (14 atoms, 192 k-points): 46 s on 16 vCPUs (AMD EPYC).", "r²SCAN DFPT Raman tensors and χ⁽²⁾ with their ground state (14 atoms, 3×3×3 k-mesh, 48-point k-mesh for the density and further k-points of its own for the field's response): 43 s on 16 vCPUs (AMD EPYC).", "Together these used 30 vCPU-minutes."]}}